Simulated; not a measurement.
{"material": "amorphous TiO₂", "defect": "Hf in place of Ti", "method": "These results are calculated by density functional theory, in the hybrid HSE06 unless a key names another functional. The film is modelled by 6 periodic cells, with no surface, which were chosen from 8 for a low energy and a wide gap. First the learned potential PET-MAD-S 1.6 quenched them from the melt at about 50 K/ps, with springs to keep hot anions from pairing. r²SCAN then aged each by keeping whichever of over 100 local disturbances lowered it, and r²SCAN+rVV10 relaxed it to zero stress. Plain r²SCAN then relaxed its atoms once more. Each site is a random Ti atom of a cell. The film only relaxes about the defect, and isn't melted or annealed with it, so an impurity that was there during growth may be bonded otherwise. Our plane-wave PAW DFT code relaxed each charge at fixed volume and spin, first in r²SCAN (500 eV) from distorted starts and from the neighbouring charges' structures, and then in HSE06 (450 eV) from the best of those, at Γ. Spin–orbit coupling and zero-point motion are left out. Charged cells have Kumagai and Oba's correction, and vertical levels that of Gake et al., both in our own code, with the film's dielectric constants from perturbation theory in r²SCAN, at Γ in one to three of its cells.", "known_error": "In our tests, mostly on vacancies, H and main-group guests in oxides and nitrides, a site's thermodynamic level in HSE06 moved by 0.05 eV in VASP at the same structures (root mean square), by 0.2 in a cell four times as large, and by 0.2 with 60% more starts, which moved a mean of six sites by 0.1. Most hardly moved, and a few by 1 eV or more. Those starts moved HSE06's vertical levels by 0.4 eV, and formation energies in both HSE06 and r²SCAN by 0.2, apart from two sites in Si₃N₄. Where we compared them, HSE06's gaps of such cells lay from about 1.5 eV under measured ones (SiO₂ and AlN) to about 1 over (Nb₂O₅), so whether a level near an edge is in a real film's gap isn't settled.", "check_against_measurements": "In HSE06, eleven vertical levels in amorphous oxides were 0.9 eV from measured absorption, photoemission and detrapping energies (root mean square), which misses our bar of 0.6, though an absorption also has the attraction that these leave out. The error in a change was 1.2 eV, against 2.1 for predicting none. HSE06's thermodynamic levels in two silicate glasses failed against redox potentials in melts: under 80% of pairs were in order, and changes were worse than predicting none. A melt compensates each charge and these cells don't, and the errors follow the defect's charge, by about 1 eV for each unit.", "definitions": "A level is the Fermi level at which two relaxed charges are equal in energy, whatever barrier lies between them. A vertical level keeps the atoms of its first charge, and has no attraction between electron and hole. Each method's edges are its own highest filled and lowest empty levels of the same cell with nothing added. They can be tail states, and they and the film's own traps can lie on the miscoordinated atoms that a fast quench leaves. U is the level at which a charge gains an electron less that at which it loses one. It is given only at sites where every carrier is on or beside the defect, and the spin on the Hf changes in both steps with no bond between anions made or broken, so its mean needn't be the difference of the mean levels. A carrier counts as spread if under about half of it lies in a sphere of 15 atoms' volume. So small a cell can't hold a shallow, hydrogen-like state. A state with no unpaired electron is spin-restricted. Each method has its own state of each charge, which is the lowest that it found, except that one with a spread carrier has to be 0.7 eV lower to count, and one with a carrier trapped elsewhere 0.5 eV. Charges that weren't tried can be lower, as the film itself can trap further carriers. A bond is any contact within 0.45 Å of the covalent radii's sum that no third atom bridges at over 80°. Formation energies have the Fermi level at the method's own valence edge, and exchange atoms with hcp Hf and ω-Ti. They leave out what the glass itself gained, where undoing the defect shows a gain. If the Hf held all the change, its formal valence would be the charge plus 4. An atom's spin or share is that in its Voronoi cell.", "charges_tried": ["+1", "0", "−1"], "site": "5 of 6", "place_angstrom": [7.78, 9.87, 1.47], "bonds_of_the_Ti_that_was_there_in_r2scan": "O at 1.81, O at 1.91, O at 1.93, O at 2.00, O at 2.02, O at 2.12 Å", "the_host_cells_atoms_by_number_of_bonds_in_r2scan": {"O": {"2": 16, "3": 49, "4": 7}, "Ti": {"5": 12, "6": 21, "7": 3}}, "structure_before_relaxing_made_from_the_r2scan_host": {"lattice_angstrom": [[10.598, 0.088, -0.123], [0.089, 10.547, -0.091], [-0.128, -0.089, 11.126]], "positions_angstrom": {"O1": [3.13, 9.48, 5.54], "O2": [3.75, 8.34, 9.42], "O3": [0.63, 1.91, 8.08], "O4": [7.34, 2.26, 3.4], "O5": [7.53, 2.37, 9.15], "O6": [6.27, 10.16, 5.37], "O7": [8.81, 9.53, 0.02], "O8": [8.12, 7.13, 4.63], "O9": [8.92, 0.26, 5.01], "O10": [9.63, 1.46, 10.42], "O11": [5.44, 4.07, 9.72], "O12": [1.95, 5.38, 2.14], "O13": [6.67, 7.08, 6.96], "O14": [5.39, 8.2, 3.67], "O15": [3.64, 4.04, 0.66], "O16": [0.79, 0.66, 3.8], "O17": [9.02, 5.43, 6.49], "O18": [6.1, 1.52, 6.97], "O19": [10.34, 7.64, 5.94], "O20": [7.91, 5.31, 10.35], "O21": [2.17, 3.1, 3.22], "O22": [5.11, 6.12, 11.08], "O23": [2.23, 6.89, 5.01], "O24": [5.13, 3.42, 3.04], "O25": [3.52, 4.98, 4.67], "O26": [7.21, 5.79, 2.03], "O27": [8.35, 9.03, 6.47], "O28": [0.64, 10.0, 6.58], "O29": [6.01, 10.56, 2.42], "O30": [3.5, 0.93, 7.66], "O31": [9.66, 4.08, 8.82], "O32": [0.9, 4.98, 6.38], "O33": [2.56, 6.31, 10.87], "O34": [4.18, 6.16, 2.51], "O35": [1.37, 2.35, 0.89], "O36": [4.38, 1.67, 1.07], "O37": [5.25, 1.43, 9.38], "O38": [9.12, 7.21, 8.45], "O39": [0.69, 5.95, 9.11], "O40": [3.6, 5.98, 8.48], "O41": [7.16, 1.04, 0.64], "O42": [3.0, 0.09, 2.86], "O43": [9.89, 7.13, 0.0], "O44": [0.43, 8.78, 4.14], "O45": [6.05, 5.76, 4.3], "O46": [0.76, 10.27, 1.14], "O47": [2.78, 3.23, 9.5], "O48": [1.81, 7.35, 7.38], "O49": [5.58, 9.85, 10.35], "O50": [8.08, 4.43, 4.51], "O51": [7.53, 10.13, 8.44], "O52": [6.28, 7.63, 9.26], "O53": [3.29, 3.84, 7.0], "O54": [4.33, 6.8, 6.23], "O55": [10.52, 4.6, 0.42], "O56": [8.95, 1.49, 7.19], "O57": [2.75, 0.55, 10.2], "O58": [6.61, 8.27, 1.22], "O59": [4.0, 8.55, 0.94], "O60": [9.91, 2.73, 2.27], "O61": [2.97, 8.24, 3.13], "O62": [1.12, 8.0, 1.58], "O63": [0.93, 8.61, 9.83], "O64": [8.27, 8.79, 3.0], "O65": [1.73, 1.91, 5.9], "O66": [6.5, 4.29, 7.0], "O67": [9.08, 0.44, 2.24], "O68": [4.9, 9.3, 7.54], "O69": [9.97, 2.68, 5.0], "O70": [6.81, 3.5, 1.24], "O71": [4.1, 1.34, 4.84], "O72": [-0.13, 4.94, 3.57], "Ti73": [7.53, 0.26, 6.55], "Ti74": [-0.62, 4.42, 5.19], "Ti75": [2.81, 5.58, 6.51], "Ti76": [0.62, 4.04, 2.14], "Ti77": [2.39, 1.54, 4.17], "Ti78": [2.83, 2.16, 11.14], "Ti79": [10.36, 1.41, 0.96], "Ti80": [6.63, 4.93, 0.08], "Ti81": [4.56, 0.14, 6.1], "Ti82": [7.0, 7.32, 3.13], "Ti83": [5.91, 1.85, 1.92], "Ti84": [4.88, 7.5, 7.9], "Ti85": [9.0, 1.65, 3.63], "Ti86": [9.2, 8.66, 4.8], "Ti87": [9.77, 5.48, 10.18], "Ti88": [9.52, 2.36, 8.8], "Ti89": [4.16, 10.36, 9.14], "Ti90": [2.43, 2.4, 7.66], "Ti91": [1.58, 8.54, 5.8], "Ti92": [3.72, 4.79, 10.17], "Ti93": [6.8, 0.66, 9.95], "Ti94": [6.84, 4.29, 3.14], "Ti95": [1.46, 9.57, 2.8], "Ti96": [2.67, 6.98, 1.54], "Ti97": [10.57, 8.75, 0.02], "Ti98": [10.46, 6.39, 7.28], "Ti99": [7.19, 5.58, 5.88], "Ti100": [4.5, 9.42, 2.48], "Ti101": [0.01, 1.09, 6.36], "Ti102": [2.07, 7.3, 9.3], "Ti103": [7.72, 8.19, 8.07], "Ti104": [3.97, 6.92, 4.31], "Ti105": [6.11, 2.94, 8.19], "Ti106": [3.55, 4.41, 2.94], "Ti107": [5.35, 7.99, 10.91], "Hf108": [7.78, 9.87, 1.47]}}, "gap_in_hse06_ev": 4.22, "gap_in_r2scan_ev": 2.98, "levels": [{"charges": "+1/0", "above_valence_edge_in_hse06_ev": 1.17, "below_conduction_edge_in_hse06_ev": 3.04, "above_valence_edge_in_r2scan_ev": 0.39, "notes_on_hse06": ["Here a carrier lies mainly on the film's atoms beyond the defect's first neighbours at charge +1, in a trap that the film has anyway or that the defect made."]}, {"charges": "0/−1", "above_valence_edge_in_hse06_ev": 3.63, "below_conduction_edge_in_hse06_ev": 0.59, "above_valence_edge_in_r2scan_ev": 2.92, "notes_on_hse06": ["Here a carrier lies mainly on the film's atoms beyond the defect's first neighbours at charge −1, in a trap that the film has anyway or that the defect made."]}], "states_in_hse06": [{"charge": "+1", "unpaired_electrons": 1, "carriers": "some trapped elsewhere in the film", "lowest_of_the_charges_tried_at_fermi_levels": "below 1.17 eV", "formation_energy_in_r2scan_ev": -1.39, "correction_included_in_hse06_ev": 0.21, "bonds_of_the_added_Hf": "O at 1.98, O at 2.04, O at 2.05, O at 2.07, O at 2.10, O at 2.15 Å", "atoms_with_most_spin": [{"atom": "O6", "spin": 0.9, "from_the_added_atom_angstrom": 4.2, "bonds": "Ti at 2.00, Ti at 2.04 Å"}], "other_minima": [{"uncorrected_energy_over_this_in_hse06_ev": 0.16, "unpaired_electrons": 1}, {"uncorrected_energy_over_this_in_hse06_ev": 0.91, "unpaired_electrons": 1, "carriers": "on or beside the defect"}], "unpaired_electrons_tried_in_either_method": [1], "starts": {"HSE06": 4, "r²SCAN": 9}, "largest_force_ev_per_angstrom": 0.051, "relaxed_positions_of_atoms_that_moved_over_0.15_angstrom": {"O6": [6.22, 10.29, 5.31], "O7": [8.94, 9.6, -0.11], "O18": [6.32, 1.62, 6.92], "O27": [8.11, 9.04, 6.34], "Ti73": [7.62, 0.37, 6.64], "Ti81": [4.28, -0.05, 6.14], "Ti91": [1.4, 8.44, 5.79]}}, {"charge": "0", "unpaired_electrons": 0, "lowest_of_the_charges_tried_at_fermi_levels": "above 1.17 eV and below 3.63 eV", "formation_energy_in_r2scan_ev": -1.0, "bonds_of_the_added_Hf": "O at 1.99, O at 2.04, O at 2.05, O at 2.06, O at 2.10, O at 2.16 Å", "unpaired_electrons_tried_in_either_method": [0], "starts": {"HSE06": 1, "r²SCAN": 8}, "largest_force_ev_per_angstrom": 0.017, "relaxed_positions_of_atoms_that_moved_over_0.15_angstrom": {"O7": [8.92, 9.57, -0.13], "O18": [6.33, 1.71, 6.93], "Ti81": [4.4, 0.0, 6.09]}}, {"charge": "−1", "unpaired_electrons": 1, "carriers": "some trapped elsewhere in the film", "lowest_of_the_charges_tried_at_fermi_levels": "above 3.63 eV", "formation_energy_in_r2scan_ev": 1.91, "correction_included_in_hse06_ev": -0.15, "bonds_of_the_added_Hf": "O at 1.99, O at 2.04, O at 2.05, O at 2.05, O at 2.10, O at 2.16 Å", "atoms_with_most_spin": [{"atom": "Ti75", "spin": 0.81, "from_the_added_atom_angstrom": 8.2, "bonds": "O at 1.97, O at 2.03, O at 2.06, O at 2.12, O at 2.14, O at 2.23, O at 2.24 Å"}], "other_minima": [{"uncorrected_energy_over_this_in_hse06_ev": 0.18, "unpaired_electrons": 1}], "unpaired_electrons_tried_in_either_method": [1], "starts": {"HSE06": 2, "r²SCAN": 9}, "largest_force_ev_per_angstrom": 0.024, "relaxed_positions_of_atoms_that_moved_over_0.15_angstrom": {"O7": [8.93, 9.55, -0.13], "O18": [6.33, 1.71, 6.92], "Ti81": [4.38, 0.0, 6.09]}}]}